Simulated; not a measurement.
{"formula": "AgPt3O6", "space_group": "Cmmm", "property": "band gap", "method": {"name": "HSE06, without phonons or spin–orbit coupling", "program": "dft", "known_error": "In our tests HSE06 left no gap in two magnets that are measured to have one of about 1 eV or more."}, "notes": ["The calculation keeps the crystal's symmetry, so it could miss a gap that needs orbitals or charges to order, or atoms to pair.", "The remaining notes are on the crystal's structure and ground state.", "Without a U, r²SCAN can turn an insulating oxide or halide with moments into a metal.", "r²SCAN can give a metal moments that are too large, or that the real one lacks, and can choose the wrong order."], "caution": "The crystal's structure or ground state is in some doubt; see the notes after the results.", "structure": {"cell": {"a": 7.252, "b": 10.349, "c": 3.114}, "sites": [["Ag", "2a", 0, 0, 0], ["Pt", "2b", 0.5, 0, 0], ["Pt", "4f", 0.25, 0.25, 0.5], ["O", "4j", 0, 0.1648, 0.5], ["O", "8p", 0.2018, 0.3698, 0]], "relaxed_in": "r²SCAN", "starting_structure": "a calculated one from the Alexandria database"}, "values": {"band_gap_eV": 0.0, "sizes_of_the_largest_moments_within_atomic_spheres_μB": {"Ag": 0.36, "O": 0.21}}, "ground_state": {"method": "r²SCAN", "program": "dft", "energy_above_hull_meV_per_atom": 0, "band_gap_eV": 0.0, "band_gap_with_spin_orbit_eV": 0.0, "magnetic_order": "ferromagnetic", "kind_of_order_is_decided_in_this_method": false}, "notes_on_the_results": {"notes": ["Neither spin has a gap at the Fermi level in HSE06.", "The remaining notes are on the crystal's structure and ground state.", "The magnetic order is undecided, since the lowest states are too close to rank with confidence."]}, "run_times": {"this_property": ["HSE06 single point with band energies (10 atoms, 150 k-points, bands at 10 k-points, spin-polarised): 41 s on 16 vCPUs (AMD EPYC).", "PBEsol+U single point (10 atoms, 45 k-points, spin-polarised): 9 s on 4 vCPUs (AMD EPYC).", "HSE06 single point (10 atoms, 150 k-points, spin-polarised): 28 s on 16 vCPUs (AMD EPYC).", "Together these used 19 vCPU-minutes."]}}